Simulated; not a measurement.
{"formula": "CoPS3", "space_group": "C2/m", "property": "sound speeds, the Debye temperature, and rough estimates of the thermal conductivity", "method": {"name": "Christoffel's equation for sound, starting from the crystal as relaxed in PBEsol", "program": "dft", "run_in": "PBEsol", "by_quantity": ["Debye temperature, longitudinal speed of sound, transverse speed of sound: PBEsol, from the elastic constants"], "in_general": "The elastic constants, from strained cells in the ground state's own method, give the speeds and the Debye temperature. Cahill's model gives the conductivity of a glass, and Slack's formula a rough one for the crystal, with no scattering calculated and the anharmonicity guessed from Poisson's ratio. In our test on 51 measured crystals, with r²SCAN's elastic constants, Slack's was typically off by a factor of 2.6, either way. The ground state's own program gives the stresses. Our own scripts fit the elastic constants to them, and apply the published formulas.", "caveats": ["PBEsol has no long-range dispersion forces, so any speed that rests on contacts between neutral layers, chains or molecules is unsure."]}, "notes": ["PBEsol has no long-range dispersion forces, so any speed that rests on contacts between neutral layers, chains or molecules is unsure."], "structure": {"cell": {"a": 5.749, "b": 9.934, "c": 6.404, "beta": 107.13}, "sites": [["Co", "4g", 0, 0.167, 0], ["P", "4i", 0.4397, 0, 0.8178], ["S", "4i", 0.2028, 0, 0.2186], ["S", "8j", 0.2433, 0.1843, 0.7814]], "relaxed_in": "PBEsol", "starting_structure": "a calculated one from the Materials Project"}, "values": {"longitudinal_sound_speed_of_a_polycrystal_in_km/s": 3.83, "shear_sound_speed_of_a_polycrystal_in_km/s": 2.09, "Debye_mean_of_the_sound_speeds_in_km/s": 1.68, "highest_sound_speed_in_any_direction_in_km/s": 6.29, "lowest_sound_speed_in_any_direction_in_km/s": 0.86, "acoustic_impedance_of_a_polycrystal_in_MRayl": 13.5, "Debye_temperature_from_the_elastic_constants_in_K": 193, "least_lattice_thermal_conductivity_at_300_K_by_Cahill's_model_in_W/(m_K)": 0.63, "lattice_thermal_conductivity_at_300_K_by_Slack's_formula_in_W/(m_K)": null}, "notes_on_the_results": {"notes": ["Sound, from the elastic constants by the DFT code's PBEsol: in a polycrystal 3.83 km/s lengthwise and 2.09 in shear, from a bulk modulus of 31.3 GPa, a shear modulus of 15.5 GPa and a density of 3.54 g/cm³. Its acoustic impedance is 13.5 MRayl.", "The three waves' speeds in km/s are 6.22, 3.41 and 1.14 along a; 6.29, 3.41 and 0.86 along b; 2.28, 1.77 and 1.33 along c. Over all directions they range from 0.86 to 6.29.", "Debye temperature: 193 K, from a mean speed of 1.68 km/s, which is over the single crystal's directions and weights the slowest waves most.", "Cahill's model gives 0.63 W/(m K) at 300 K for the conductivity that its lattice would have as a glass, which is roughly the least that it could have.", "In PBEsol it is a metal, whose electrons carry and scatter heat, so Slack's estimate is left out."]}, "run_times": {"this_calculation": ["PBEsol relaxation in a fixed cell for the elastic constants, 8 runs (10 atoms, 1,584 k-points): from 49 s (7 steps) to 4.0 min (6 steps) on 16 vCPUs, summing to 15 min."]}}